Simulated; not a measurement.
{"formula": "HfRuZn4", "space_group": "F-43m", "property": "band gap", "method": {"name": "HSE06, without phonons or spin–orbit coupling, but for the values that name the coupling", "program": "dft"}, "notes": ["The change that spin–orbit coupling makes to the gap is from HSE06 made self-consistent with it."], "structure": {"cell": {"a": 6.984}, "sites": [["Hf", "4a", 0, 0, 0], ["Ru", "4c", 0.25, 0.25, 0.25], ["Zn", "16e", 0.6244, 0.6244, 0.6244]], "relaxed_in": "r²SCAN", "starting_structure": "a calculated one from the Open Quantum Materials Database"}, "values": {"band_gap_eV": 0.63, "gap_type": "direct", "valence_top_at": "W", "conduction_bottom_at": "W", "least_direct_gap_eV": 0.63, "band_gap_with_spin_orbit_eV": 0.55, "least_direct_gap_with_spin_orbit_eV": 0.55}, "ground_state": {"method": "r²SCAN", "program": "dft", "energy_above_hull_meV_per_atom": 0, "band_gap_eV": 0.45, "band_gap_with_spin_orbit_eV": 0.38, "magnetic_order": "none"}, "notes_on_the_results": {"on_the_method": {"known_error": "In our tests on 13 compounds of Ru, Rh or Os without moments, to which it gave under 2.3 eV, HSE06's gap was always wider than the measured one, by 0.35 eV on average."}}, "run_times": {"this_property": ["HSE06 single point with band energies (6 atoms, 6×6×6 k-mesh, bands at 2 k-points): 27 s on 16 vCPUs (AMD EPYC).", "HSE06 single point (6 atoms, 4×4×4 k-mesh): 9 s on 16 vCPUs (AMD EPYC).", "HSE06+SOC single point (6 atoms, 4×4×4 k-mesh): 33 s on 16 vCPUs (AMD EPYC).", "Together these used 18 vCPU-minutes."]}}